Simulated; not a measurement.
{"material": "amorphous Ni₅₄Ti₂₇Hf₁₉", "nominal_atomic_percent": {"Hf": 19.0, "Ni": 54.0, "Ti": 27.0}, "how_its_cells_were_made": "The learned potential PET-MAD-S 1.6 cooled 6 melts of about 100 atoms (starting temperature 1900 to 2100 K) at 15 to 16 K/ps, with its pressure corrected to DFT's, to 45% of their starting temperature, and then to 300 K in a few ps. VASP, in r²SCAN at one k-point, without spin, then relaxed each glass's atoms and volume at 0 K. So fast a quench leaves more disorder than a real glass has, and the composition may really crystallise or unmix.", "cell": "Number 2 of 6. One cell's values scatter about the glass's.", "atoms_in_the_cell": {"Hf": 19, "Ni": 54, "Ti": 27}, "structure": {"method": "A learned potential's quench, relaxed in r²SCAN by VASP.", "cubic_cell_side_angstrom": 11.235, "positions_angstrom": {"Hf": [[5.05, 1.08, 9.65], [1.58, 9.47, 1.54], [6.27, 10.95, 4.25], [10.58, 7.19, 8.96], [4.87, 8.19, 4.91], [2.11, 5.64, 10.63], [5.96, 3.51, 7.25], [0.78, 0.13, 3.74], [6.49, 6.03, 9.25], [9.28, 9.81, 4.45], [8.48, 6.1, 6.81], [3.66, 2.08, 3.58], [9.15, 2.91, 7.44], [2.9, 8.59, 7.17], [2.9, 6.75, 2.83], [4.75, 4.84, 4.54], [9.52, 7.61, 1.94], [7.74, 8.66, 8.5], [3.86, 5.57, 7.46]], "Ni": [[9.39, 7.26, 4.52], [3.58, 7.74, 0.5], [1.62, 6.47, 8.1], [9.1, 1.06, 9.86], [7.72, 10.56, 2.04], [7.93, 10.65, 6.61], [1.69, 1.91, 5.3], [10.59, 5.7, 0.01], [0.58, 9.26, 8.12], [0.05, 1.63, 9.3], [2.31, 8.88, 4.42], [8.3, 3.02, 1.67], [7.32, 8.39, 5.76], [3.28, 10.72, 8.61], [8.9, 5.1, 9.26], [0.91, 7.01, 1.32], [3.63, 10.34, 0.05], [6.57, 1.98, 2.93], [8.1, 1.44, 5.28], [11.08, 10.53, 10.18], [7.04, 8.57, 3.17], [4.28, 1.23, 7.15], [6.14, 6.02, 6.22], [2.33, 0.85, 1.49], [7.26, 10.91, 9.25], [5.8, 2.98, 0.67], [2.2, 4.24, 3.98], [10.41, 0.75, 5.75], [10.89, 8.42, 11.11], [5.38, 6.73, 2.43], [9.03, 5.11, 2.95], [1.66, 4.66, 1.65], [7.12, 1.41, 7.75], [0.97, 2.46, 2.68], [6.17, 10.32, 0.12], [2.54, 6.53, 5.4], [5.62, 1.98, 5.29], [0.51, 9.86, 5.81], [9.93, 4.93, 5.2], [3.51, 10.63, 3.06], [9.66, 8.69, 6.82], [3.54, 3.21, 6.12], [10.21, 10.23, 1.96], [10.73, 5.2, 7.37], [5.5, 7.82, 7.54], [0.16, 8.43, 3.51], [6.49, 4.45, 2.48], [8.7, 7.31, 10.65], [4.69, 4.05, 9.67], [4.01, 6.95, 9.48], [0.35, 2.63, 7.16], [1.02, 2.92, 11.18], [9.62, 3.22, 10.73], [4.04, 4.28, 2.18]], "Ti": [[0.12, 4.08, 9.27], [0.27, 7.42, 5.94], [7.6, 1.13, 0.42], [4.99, 0.71, 1.46], [1.33, 0.41, 7.31], [4.96, 9.11, 9.68], [1.97, 8.67, 10.02], [4.97, 5.5, 0.39], [8.0, 5.23, 0.58], [1.42, 4.52, 6.16], [10.72, 1.06, 0.69], [7.26, 3.17, 9.9], [0.18, 5.82, 3.52], [9.84, 10.95, 7.99], [7.72, 3.66, 4.59], [4.93, 9.16, 2.0], [8.81, 9.87, 11.09], [2.73, 2.8, 8.54], [1.93, 0.55, 10.37], [10.74, 2.87, 4.64], [7.2, 6.4, 3.94], [5.59, 10.34, 7.14], [3.41, 10.9, 5.38], [3.33, 2.9, 0.3], [10.57, 3.82, 1.63], [9.07, 1.17, 3.08], [6.67, 7.83, 0.46]]}}, "density": {"method": "The volume that VASP's r²SCAN gave after the learned potential's quench.", "known_error": "Against 31 measured amorphous metals it was 3% high on average, and its root-mean-square error in a change was 9%.", "g_per_cm3": 9.2}, "resistivity": {"method": "Calculated by the Kubo–Greenwood formula, in r²SCAN without spin, by our plane-wave PAW DFT code, at 500 eV on a shifted 3×3×3 mesh. The formula's delta function is broadened to a half-width of 0.1 eV at 1/e of its height. The conductivity is averaged over the axes. The structure is VASP's relaxed one, with no thermal motion, so the temperature enters only by the Fermi function. Spin–orbit coupling, localisation beyond the cell, and a real sample's impurities, voids and surfaces are left out.", "known_error": "It narrowly missed our bar on 93 measured amorphous metals with under 40% of Mn, Fe and Co. It was about 10% low on average, and the root-mean-square error of the logarithm was 26% (32% among films), against 53% for one constant. By a split made afterwards, the 71 that are based on transition metals give 21% against 28%, with 83% of clearly different pairs in the right order, where our bar is 85%. All ten that measure over 300 µΩ cm came out at 0.4 to 0.7 of that. Only one of the 93 held nitrogen, and none was a boride or phosphide of an early transition metal.", "at_300_k_microohm_cm": 197.0, "at_other_broadenings_microohm_cm": {"0.05 eV": 196.0, "0.2 eV": 197.0, "0.4 eV": 188.0}, "notes_on_the_results": {"cautions": ["Among the checked alloys that were calculated at 100 to 200 µΩ cm, one constant did as well as this method (22%), so a small difference from another such alloy may not be real."]}}, "density_of_states": {"method": "Our sums over the same levels, in r²SCAN without spin, by our plane-wave PAW DFT code, each broadened by exp(−x²/s²) with s = 0.15 eV, and counting both spins.", "known_error": "It wasn't checked against measurements. A measured Sommerfeld coefficient is larger than the bare one, by the electrons' coupling to vibrations and spins.", "at_the_fermi_level_per_ev_and_atom": 0.81}, "run_times": ["r²SCAN ground state and Kubo–Greenwood sums in our DFT code (100 atoms): 407 s on 16 vCPUs (AMD EPYC)."]}